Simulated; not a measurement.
{"formula": "ZnGaAlSe4", "space_group": "I-4", "property": "infrared spectrum", "method": {"name": "r²SCAN, from the harmonic vibrations at Γ and the Born charges", "program": "dft", "known_error": "In our tests of r²SCAN on 200 measured infrared and Raman lines of 41 crystals, half of the frequencies were within 1.6% and nine in ten within 7%, soft ones worst, but no intensity was compared with a measurement."}, "notes": ["By symmetry, the optical modes are 3A, seen in Raman spectra alone; and 5B + 5E, seen in both Raman and infrared spectra.", "Only a few kinds of bond are examined in naming a mode's motion, so it may also stretch others.", "The lines are at their harmonic, transverse frequencies. Stability away from Γ wasn't calculated. Intensities are areas, averaged over directions and for a mole of the formula as it's written. A relative one has the largest as 100, and is null where symmetry forbids the line. Brackets give the direction of the field that is absorbed. Only the main shares of the kinetic energy are given.", "The remaining notes are on the crystal's structure and ground state.", "The gap in r²SCAN is typically 20 to 30% too narrow, by our tests."], "caution": "The crystal's structure or ground state is in some doubt; see the notes after the results.", "values": {"infrared_active_lines": 10, "strongest_line_cm-1": 334, "its_intensity_km_per_mol": 666, "total_intensity_km_per_mol": 1719, "highest_polar_longitudinal_frequency_cm-1": 395, "lines": [{"frequency_cm-1": 85, "symmetry": "E (⊥ c)", "relative_intensity": 1, "raman_active": true, "kinetic_energy": "Se 55%, Zn 22%, Ga 19%"}, {"frequency_cm-1": 108, "symmetry": "B (∥ c)", "relative_intensity": 0, "raman_active": true, "kinetic_energy": "Se 56%, Ga 30%"}, {"frequency_cm-1": 111, "symmetry": "B (∥ c)", "relative_intensity": 8, "raman_active": true, "kinetic_energy": "Se 51%, Zn 47%"}, {"frequency_cm-1": 117, "symmetry": "E (⊥ c)", "relative_intensity": 0, "raman_active": true, "kinetic_energy": "Se 72%"}, {"frequency_cm-1": 141, "symmetry": "A", "relative_intensity": null, "raman_active": true, "kinetic_energy": "Se 100%"}, {"frequency_cm-1": 196, "symmetry": "A", "relative_intensity": null, "raman_active": true, "kinetic_energy": "Se 100%"}, {"frequency_cm-1": 203, "symmetry": "A", "relative_intensity": null, "raman_active": true, "kinetic_energy": "Se 100%"}, {"frequency_cm-1": 204, "symmetry": "B (∥ c)", "relative_intensity": 16, "raman_active": true, "kinetic_energy": "Se 62%, Zn 38%"}, {"frequency_cm-1": 208, "symmetry": "E (⊥ c)", "relative_intensity": 33, "raman_active": true, "kinetic_energy": "Zn 51%, Se 47%"}, {"frequency_cm-1": 228, "symmetry": "E (⊥ c)", "relative_intensity": 55, "raman_active": true, "kinetic_energy": "Ga 55%, Se 45%", "motion": "stretches Ga–Se"}, {"frequency_cm-1": 250, "symmetry": "B (∥ c)", "relative_intensity": 8, "raman_active": true, "kinetic_energy": "Ga 49%, Se 49%", "motion": "stretches Ga–Se"}, {"frequency_cm-1": 334, "symmetry": "E (⊥ c)", "relative_intensity": 100, "raman_active": true, "kinetic_energy": "Al 83%, Se 15%", "motion": "stretches Al–Se"}, {"frequency_cm-1": 379, "symmetry": "B (∥ c)", "relative_intensity": 35, "raman_active": true, "kinetic_energy": "Al 80%, Se 15%", "motion": "stretches Al–Se"}]}, "structure": {"cell": {"a": 5.456, "c": 11.304}, "sites": [["Zn", "2a", 0, 0, 0], ["Ga", "2c", 0, 0.5, 0.25], ["Al", "2d", 0, 0.5, 0.75], ["Se", "8g", 0.2343, 0.2373, 0.6211]], "relaxed_in": "r²SCAN", "starting_structure": "a calculated one from the Alexandria database"}, "ground_state": {"method": "r²SCAN", "program": "dft", "energy_above_hull_meV_per_atom": 10, "magnetic_order": "none"}, "notes_on_the_results": {"notes": ["The Born charges, as means over directions and each element's atoms, are 2.05 for Zn, 2.61 for Ga, 2.50 for Al and −1.79 for Se. A line's dipole needn't follow from the mean Born charges, since their principal values run from −2.42 to −0.98 for Se.", "The remaining notes are on the crystal's structure and ground state.", "Another structure of this formula, one from OQMD in space group I-4 too but with its atoms arranged differently, lies 9 meV per atom below the crystal."]}, "run_times": {"this_property": ["r²SCAN DFPT Γ-point phonons, permittivity and Born charges with their ground state (7 atoms, 5×5×5 k-mesh, further k-points of its own for the field's response): 46 s on 16 vCPUs (Intel Xeon)."]}}